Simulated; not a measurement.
{"film": "Ir", "face": "Ir(211)", "precursor": "Ir(EtCp)(cod)", "co_reactants": ["O2", "H2"], "abbreviations": {"EtCpH": "1-ethylcyclopentadiene, C7H10", "EtCp": "ethylcyclopentadienyl, C7H9", "cod": "1,5-cyclooctadiene, C8H12"}, "about": "A calculated cycle of thermal atomic layer deposition (ALD), in growth on one face of the film itself, so it says nothing of nucleation on another material. Its values are calculated, and use a measurement only where they say so. The precursor and the process may never have been tried, and volatility wasn't calculated. * marks an adsorbed species, (g) a gas and (s) a solid. Formulas show which atoms are joined, and no multiple bonds.", "caveat": "In rev-vdW-DF2's tests of this slab with Cl, CO and an adatom, a finer k-mesh than the energies' moved an energy of adsorption by up to 0.008 eV (0.4%), a wider cell (where the site was the same) by 0.009 eV (0.5%), and more held layers by 0.02 eV (1.2%), where the percentages are of those energies' mean size.", "series": ["Thermal ALD on Ir(211) with O2 and then H2, in which the metal's precursor changes", "Thermal ALD on Ir(211) from Ir(EtCp)(cod), in which the co-reactant changes", "Thermal ALD from Ir(EtCp)(cod) and O2 and then H2, in which the film or its face changes"], "conditions": "Ir(EtCp)(cod) at 10 Pa for 2 s, then O2 at 100 Pa for 10 s, then H2 at 100 Pa for 10 s, each followed by 5 s in vacuum.", "method": {"slab": "The slab was cut from the crystal at rev-vdW-DF2's lattice (a = 3.859 Å), and is 8.5 Å thick, with its lowest 50% of atoms held. It has (111) terraces three atoms wide, between (100) steps.", "dft": "Plane-wave PAW DFT in our DFT code. Each adsorbed fragment and each step was calculated alone on a slab about 11 to 14 Å wide. Learned potentials proposed poses and paths, and rev-vdW-DF2 gave the structures and the adsorbates' harmonic vibrations. r²SCAN+rVV10, optB88-vdW and RPBE are single points on those. optB88-vdW is close kin to rev-vdW-DF2, so their agreement shows little. RPBE has no dispersion, and can leave a molecule unbound on those structures, which acts as a false barrier to its landing, so its kinetics means little for bulky precursors.", "network": "The steps were listed by rule: the loss of each ligand, the scissions of small fragments, chosen transfers of H and of ligands, and the ways to volatile products. A step outside that list may be faster. A metal complex or silane that any of our cycles doses is taken only in the pose in which it lands, even where a step makes it on the face. Some have a form that is lower by 0.2 to about 2 eV, so such a step can be far too slow. A larger ligand breaks down only by the one or two routes that a rough search with the learned potential PET-MAD found easiest, and takes H in one order. That choice matters: for one Ru precursor, adding other cycles' carbon fragments cut the growth 7 to 600 times, and the precursor's own deposition thousands of times.", "rates": "Harmonic transition-state theory, on the adsorbates' own modes less a saddle's lowest, with those under 50 cm⁻¹ raised to that, and ideal gases with their full entropy. There's no tunnelling, and equivalent paths count once. Diffusion and a molecule's landing in its adsorbed state are assumed to have no barrier. An atom joins or leaves a solid, with no barrier, as a bare adatom. On a flat face a lone one usually lies well above the solid, so the last ligand may leave more easily at a real step or island. A metal atom can also do so with one of the face's O, as at a kink, and in a further run with one halogen. Either can give etching, which may or may not be real. Where DFT's layers of a compound film's own elements, or of Al or Zn, gather into islands, atoms also pass straight between those and the solids, which can speed etching as well as growth, though a step's values are a lone adatom's. Other atoms first have to leave theirs.", "simulation": "Our own mean-field rate equations, with 15 sites a nm² and nothing fitted to measurements, ran from the clean face for up to 100 cycles. Residues can go on building up for thousands, so even a growth that isn't marked as still changing may later fall, or stop. By-products never return, one with a metal, Si or B but no C or H leaves no faster than its vapour pressure in that functional allows (where it isn't also a reactant, and the calculated solids and 100 Pa of O2 can make it up; RPBE's is often many powers of ten above the others', and can give false etching), and the face keeps its structure. In a cycle, residues stay on top and block the face, and a solid that their chemical potentials favour is only noted. The precursor was also run by itself, on the steps that all its cycles on this face share, and once more with its metal's carbides, nitrides, oxides and phosphides free to grow and one atomic layer of the film within reach. Any carbon of its own can also become graphite, with no barrier, in a third such run, and in no other. In those three its own O, and its N except on a nitride, are crowded as its other fragments are. No other solid has a surface of its own, so the model can miss the growth of an oxide that ends a real window. The cycles ended sooner only where they repeated exactly, or were very slow to integrate. Any others are marked as still changing if their deposit varied by over 5% plus 0.005 atoms a nm² in the last 30, unless they swing. A swing's mean can depend on the time steps. Bare foreign adatoms that are under 1e-20 a site name no solid, unless the face also holds islands of them, or bare carbon chains.", "crowding": "A fragment's binding weakens as in DFT's layers of it, or of one with the same two or more atoms other than H, and steeply beyond the densest, which a small cell can make too sharp for a large ligand. Any other, and NH3, is raised by the layer's spreading pressure times its van der Waals footprint, and if it's volatile by at most its binding. Any attraction in DFT's layers is left out, unless single atoms gather into islands. A gas with a calculated vapour pressure counts as volatile above 1e-4 Pa, a sharp switch that can itself start or stop the growth. Only this cycle's own layers lend their curves, so another cycle on this face may crowd the same fragment differently. A molecule that may lie on top of the layer takes almost no room, so one that evaporates slowly can pile up past a layer. A metal complex's saddle is raised as its reactants are, and any other by the mean of its two sides. There are no hydrogen bonds between unlike species, so NH3 and H2O are hindered too much. In 5678 of our rev-vdW-DF2 calculations of a fragment or a saddle in a layer of another, made after this rule was chosen, the mean rise was 0.52 eV, and 0.80 eV by this rule, whose mean error was 0.50 eV (77% of the rises' mean size). 40% of those layers were of O, CO, Cl or F, and 75% on pure metals. A full layer can jam, since a step's products need their whole size in it, which can give a false lack of growth. Growth can be very sensitive to those sizes: making one residue 7% smaller cut one cycle's a hundredfold, and giving fragments that differ only in H their own sizes, in place of one, moved some onsets by over 200 K, in several functionals alike. The model also assumes that H crowds only H, that bare metal atoms crowd only each other, that a co-reactant's own O, N, halogen, Si, B, Al or Zn species crowd only each other (but for O beside a halide or oxide precursor), and that all the rest crowd each other. In DFT's layers those groups do crowd each other. The assumption stands in for a real layer's defects and for reactions on top of it, so the groups' amounts can add up to more than a real face holds. One further run has a single group. Where a layer was calculated in two cells, and its lone fragment binds more strongly in the wider one than in the narrower, that gain is left out, as is any smaller repulsion."}, "checks_against_measurements": ["This model missed our pass mark against published processes (70% of each outcome right, and temperatures within 50 K, better than guessing their median and 75% in order). So did an earlier version, whose cases guided its changes. It ran at its own doses, on flat faces, and is fitted to no case, but wasn't built blind to any. Growth counted, self-limited or not, at any temperature that the paper tried, unless one foreign solid stayed favoured. The figures are rev-vdW-DF2's. Its new cases are too few for a pass. Of 6 processes that grew the metal, it grew it in 3, but all of those are just old cases with one more dose. In 6 that grew an oxide or a nitride, it grew no metal, but nothing else either. For 7 precursors, its temperatures of decomposition were a mean 219 K from the published ones (42% of the absolute temperature; +162 K with its sign), or 120 K (23%; +40 K) if their carbon can become graphite, against 85 K for guessing their median. Many of the published ones are only upper bounds, and one is disputed. On the old cases, which are no test of the changes, it grew the metal in 19 of the 24 that did (RPBE in 4, and rev-vdW-DF2 in 2 if every adsorbate crowds every other), and wrongly in 3 of the 11 that didn't. It was off by 78 K (16%; +58 K) in 18 lowest reported temperatures of growth, against 47 K for guessing, and by 267 K (50%; +255 K) in 8 of decomposition, or 126 K (24%; +37 K) with graphite, against 86 K. Temperatures outside 50 to 650 °C count as those ends, and without graphite 9 of the 15 precursors didn't decompose below 650 °C. Most of the processes that grew the metal burn the ligands of Ru, Rh or Ir, and none confirms the model's growth from a chloride, or of a silicide or an aluminide.", "Against the tabulated enthalpies of 26 whole reactions of 12 precursors (halides, carbonyls and RuO₄), for each molecule of precursor, the mean absolute error was 1.57 eV (47% of the mean size) in rev-vdW-DF2, 1.59 (47%) in r²SCAN+rVV10, 1.94 (57%) in optB88-vdW and 1.76 (52%) in RPBE. Every one was too far uphill in every method, so the methods' spread doesn't show this error. VASP repeated three of them in all but RPBE, and was a further 0.05 to 0.36 eV uphill (2% to 13% of the error). In rev-vdW-DF2, 93 differences between them of over 0.3 eV (5.1 on average) were 15% off, and 95% had the right sign. So rev-vdW-DF2 missed our pass mark (0.5 eV and 15%). For 3 that burn two precursors' ligands, the mean absolute error was 5.53 eV (8.9% of the mean size) in rev-vdW-DF2, 4.46 (7.1%) in r²SCAN+rVV10, 5.67 (9.1%) in optB88-vdW and 4.88 (7.8%) in RPBE. So rev-vdW-DF2 missed our pass mark (the same).", "Against 15 barriers of small molecules on Ru, Rh, Ir and NiAl, derived from measurements (three are those of functionals that match molecular beams, one of them RPBE), the mean absolute error was 0.41 eV (46% of the mean size) in rev-vdW-DF2, 0.50 (55%) in r²SCAN+rVV10, 0.35 (39%) in optB88-vdW and 0.16 (18%) in RPBE. On average rev-vdW-DF2 put the 7 from the gas 0.56 eV (77%) too low, the 5 splittings on the surface 0.29 eV (31%) too low and the 3 recombinations 0.28 eV (22%) too high. In rev-vdW-DF2, 29 differences between them of over 0.2 eV (0.87 on average) were 58% off, and 86% had the right sign. So rev-vdW-DF2 missed our pass mark (0.2 eV and 25%, with differences under 50% off and 85% right in sign). RPBE met it. Trends between faces are barely tested. No measured case had a halogen, a precursor or a large ligand, or was on Mo or a silicide.", "Against 9 binding energies of H, O and small molecules on Ru, Rh and Ir, derived from measurements, the mean absolute error was 0.33 eV (29% of the mean size) in rev-vdW-DF2, 0.49 (43%) in r²SCAN+rVV10, 0.33 (29%) in optB88-vdW and 0.29 (25%) in RPBE. In rev-vdW-DF2, all of them were too strong. RPBE's error is mostly that of NH₃ and two alkanes, which it binds too weakly or not at all. In rev-vdW-DF2, 7 differences between them of over 0.2 eV (0.61 on average) were 25% off, and 100% had the right sign. So rev-vdW-DF2 missed our pass mark (0.2 eV and 25%, with differences under 50% off and 85% right in sign). Trends between faces are barely tested. No measured case had a halogen, a precursor or a large ligand, or was on Mo or a compound."], "this_network": {"fragments": 137, "steps": {"with a saddle": 235, "with no saddle on their lowest proposed path": 2, "with an estimated top": 3}, "layers": 12}, "how_steps_are_given": "Each functional's list is the reaction energy and the barrier (electronic, in eV), and log10 of the rate constant per second at 200, 300 and 400 °C. All are for the bare face, and count from reactants that lie apart, so crowding changes them. A rate is the constant times each reactant's coverage, and a landing's is for one site at its dose's pressure. The bonds and the prefactor are rev-vdW-DF2's, and the prefactor goes with the electronic barrier at 300 °C. The lists of fastest steps rank only scissions, chosen transfers and desorption, and not additions or most other reverse steps, which may be faster.", "cycle": {"simulation": "rev-vdW-DF2's at 350 °C", "outcome": "self-limited growth", "its last cycle's balance for each Ir atom, to two figures, without traces but with side reactions, which an endless supply of gas can make huge": "1.4 Ir(EtCp)(cod)(g) + 38 H2(g) + 6.7 O2(g) → Ir(s) + 0.45 IrO3(g) + 0.48 CO2(g) + 0.099 CO(g) + 21 CH4(g) + 11 H2O(g)", "doubt": "For its gases to leave at 350 °C, the model's crowding has to weaken their binding: IrO3's by at least 2.1 eV. On a real face they may stay, or react in another way.", "route": "One closed route along that cycle's net flows, for one unit of Ir. Others run beside it, so its net reaction needn't be the balance. On balance this route takes up no O2.", "net": {"reaction": "Ir(EtCp)(cod)(g) + 39/2 H2(g) → Ir(s) + 15 CH4(g)", "electronic energy, and free energy at 200, 300 and 400 °C with each gas at 1 bar, in eV": {"rev-vdW-DF2": [-15.39, -10.68, -10.27, -9.79], "r²SCAN+rVV10": [-17.28, -12.56, -12.15, -11.68], "optB88-vdW": [-15.37, -10.66, -10.25, -9.77], "RPBE": [-17.68, -12.97, -12.56, -12.08]}, "agreement": "The functionals agree on the sign at 300 °C, where they differ by up to 2.31 eV, or 20% of its mean size.", "by_other_methods": {"about": "Enthalpy at 298 K, partly from measurement. The gases and the solid's free atoms are in each method, in Gaussians, with rev-vdW-DF2's vibrations. The atoms condense by their elements' measured enthalpies of sublimation (CRC Handbook, 2000), and a compound forms from its elements in rev-vdW-DF2. It has no spin–orbit coupling, whose lowering of a heavy atom would put deposition further downhill. No rate or simulation uses it. Against the tabulated enthalpies of 12 reductions of gaseous halides and oxides by H₂, the mean absolute error was 0.46 eV (20% of the mean size) in ωB97M-V, 0.55 (23%) in ωB97M(2) and 0.35 (15%) in CCSD(T). So ωB97M-V missed our pass mark (0.5 eV and 15%). On the 26 reactions by which the slabs' methods were checked, the mean absolute error was 0.72 eV (21% of the mean size) in ωB97M-V, 0.85 (25%) in ωB97M(2) and 0.32 (9.4%) in CCSD(T). On the 3 that burn ligands, the mean absolute error was 1.68 eV (2.7% of the mean size) in ωB97M-V, 1.68 (2.7%) in ωB97M(2) and 0.32 (2.1%) in CCSD(T) (on the 1 that gave a value). No scored case had Rh or Ir.", "enthalpy_at_25_°C_eV": {"CCSD(T)": -13.17, "ωB97M-V": -13.89, "ωB97M(2)": -13.01}}}, "doses": [{"dose": "Ir(EtCp)(cod)", "sum": "Ir(EtCp)(cod)(g) → Ir(s) + CCHCHC(C)CC* + 2/3 CCHCHC(C)C* + 4/3 CHCHC* + 15/2 H2(g)", "steps": [{"step": "Ir(EtCp)(cod)(g) → Ir(EtCp)(cod)*", "rev-vdW-DF2": [-4.35, 0.0, 3.6, 3.6, 3.5], "r²SCAN+rVV10": [-5.14, 0.0, 3.6, 3.6, 3.5], "optB88-vdW": [-4.16, 0.0, 3.6, 3.6, 3.5], "RPBE": [-0.61, 0.0, 3.3, 2.0, 1.2]}, {"step": "Ir(EtCp)(cod)* → Ir(cyclo[CCH2CH2CHCHCH2CH2CH])(EtCp)* + H*", "rev-vdW-DF2": [-1.52, 0.26, 11.9, 12.2, 12.4], "r²SCAN+rVV10": [-1.72, 0.27, 11.7, 12.1, 12.3], "optB88-vdW": [-1.38, 0.3, 11.4, 11.8, 12.1], "RPBE": [-1.8, 0.0, 13.0, 13.1, 13.1], "bonds_at_the_saddle": "C–H 1.40 Å", "log10_prefactor": 14.4}, {"step": "Ir(cyclo[CCH2CH2CHCHCH2CH2CH])(EtCp)* → Ir(EtCp)* + cyclo[CCH2CH2CHCHCH2CH2CH]*", "rev-vdW-DF2": [-0.47, 0.21, 10.6, 11.0, 11.3], "r²SCAN+rVV10": [0.18, 11.0, 11.3, 11.6], "optB88-vdW": [-0.53, 0.24, 10.3, 10.8, 11.1], "RPBE": [-0.86, 0.22, 10.6, 11.0, 11.3], "bonds_at_the_saddle": "Ir–C 2.42 Å", "log10_prefactor": 12.9}, {"step": "cyclo[CCH2CH2CHCHCH2CH2CH]* → cyclo[CCH2CH2CCHCH2CH2CH]* + H*", "rev-vdW-DF2": [-0.38, 0.25, 11.1, 11.4, 11.6], "r²SCAN+rVV10": [-0.35, 0.33, 10.2, 10.7, 11.0], "optB88-vdW": [-0.34, 0.3, 10.6, 11.0, 11.3], "RPBE": [-0.25, 0.38, 9.7, 10.2, 10.6], "bonds_at_the_saddle": "C–H 1.55 Å", "log10_prefactor": 13.6}, {"step": "cyclo[CCH2CH2CCHCH2CH2CH]* → cyclo[CCCH2CH2CCHCH2CH2]* + H*", "rev-vdW-DF2": [-0.88, 0.03, 13.0, 13.1, 13.1], "r²SCAN+rVV10": [-1.05, 0.0, 13.0, 13.1, 13.1], "optB88-vdW": [-0.81, 0.1, 12.6, 12.7, 12.7], "RPBE": [-0.87, 0.04, 13.0, 13.1, 13.1], "bonds_at_the_saddle": "C–H 1.32 Å", "log10_prefactor": 13.3}, {"step": "cyclo[CCCH2CH2CCHCH2CH2]* → cyclo[CCCH2CH2CHCCH2CH]* + H*", "rev-vdW-DF2": [-0.27, 0.73, 6.5, 7.6, 8.5], "r²SCAN+rVV10": [-0.33, 0.73, 6.5, 7.7, 8.5], "optB88-vdW": [-0.19, 0.83, 5.4, 6.8, 7.7], "RPBE": [-0.15, 0.87, 5.1, 6.5, 7.5], "bonds_at_the_saddle": "C–H 1.57 Å", "log10_prefactor": 14.1}, {"step": "Ir(EtCp)* → Ir(cyclo[C(CHCH3)CHCHCHCH])* + H*", "rev-vdW-DF2": [-0.89, 8.2, 9.0, 9.6], "r²SCAN+rVV10": [-1.03, 0.5, 8.6, 9.3, 9.9], "optB88-vdW": [-0.77, 0.65, 7.0, 8.1, 8.8], "RPBE": [-0.71, 0.63, 7.3, 8.2, 8.9], "bonds_at_the_saddle": "C–H 1.40 Å", "log10_prefactor": 13.7}, {"step": "cyclo[CCCH2CH2CHCCH2CH]* → CCH2CH2CHCCH2CHC*", "rev-vdW-DF2": [-0.14, 0.92, 3.9, 5.6, 6.7], "r²SCAN+rVV10": [-0.28, 0.89, 4.2, 5.8, 6.9], "optB88-vdW": [-0.09, 0.93, 3.8, 5.4, 6.6], "RPBE": [-0.01, 0.87, 4.4, 6.0, 7.1], "bonds_at_the_saddle": "C–C 1.93 Å", "log10_prefactor": 13.6}, {"step": "Ir(cyclo[C(CHCH3)CHCHCHCH])* → Ir* + cyclo[C(CHCH3)CHCHCHCH]*", "rev-vdW-DF2": [0.41, 0.97, 2.6, 4.4, 5.7], "r²SCAN+rVV10": [0.42, 1.04, 1.8, 3.8, 5.1], "optB88-vdW": [0.36, 0.93, 3.0, 4.7, 5.9], "RPBE": [0.52, 1.21, 0.1, 2.3, 3.9], "bonds_at_the_saddle": "Ir–C 2.73 Å", "log10_prefactor": 12.9}, {"step": "CCH2CH2CHCCH2CHC* → CCH2CH2CCCH2CHC* + H*", "rev-vdW-DF2": [-0.63, 0.95, 4.4, 5.9, 7.0], "r²SCAN+rVV10": [-0.73, 0.95, 4.4, 5.9, 7.0], "optB88-vdW": [-0.57, 1.18, 2.0, 4.0, 5.3], "RPBE": [-0.8, 1.49, -1.3, 1.2, 2.9], "bonds_at_the_saddle": "C–H 1.43 Å", "log10_prefactor": 14.3}, {"step": "CCH2CH2CCCH2CHC* → CCH2CH2C* + CCH2CHC*", "rev-vdW-DF2": [-0.3, 1.37, -1.0, 1.4, 3.2], "r²SCAN+rVV10": [-0.43, 1.38, -1.2, 1.3, 3.0], "optB88-vdW": [-0.28, 1.46, -2.0, 0.6, 2.4], "RPBE": [0.0, 1.69, -4.4, -1.4, 0.7], "bonds_at_the_saddle": "C–C 1.83 Å", "log10_prefactor": 13.4}, {"step": "cyclo[C(CHCH3)CHCHCHCH]* → cyclo[C(CHCH2)CHCHCHCH]* + H*", "rev-vdW-DF2": [-0.57, 0.38, 9.4, 9.9, 10.3], "r²SCAN+rVV10": [-0.68, 0.36, 9.7, 10.2, 10.5], "optB88-vdW": [-0.46, 0.52, 8.0, 8.7, 9.3], "RPBE": [-0.53, 0.51, 8.1, 8.8, 9.3], "bonds_at_the_saddle": "C–H 1.44 Å", "log10_prefactor": 13.3}, {"step": "cyclo[C(CHCH2)CHCHCHCH]* → cyclo[C(CHCH)CHCHCHCH]* + H*", "rev-vdW-DF2": [0.08, 0.68, 7.0, 8.0, 8.8], "r²SCAN+rVV10": [-0.02, 0.65, 7.3, 8.3, 9.0], "optB88-vdW": [0.19, 0.8, 5.8, 7.0, 7.9], "RPBE": [0.3, 0.87, 5.0, 6.4, 7.4], "bonds_at_the_saddle": "C–H 1.50 Å", "log10_prefactor": 14.0}, {"step": "cyclo[C(CHCH)CHCHCHCH]* → cyclo[C(CHCH)CCHCHCH]* + H*", "rev-vdW-DF2": [-0.27, 0.8, 6.3, 7.5, 8.4], "r²SCAN+rVV10": [-0.46, 0.73, 7.0, 8.1, 8.9], "optB88-vdW": [-0.11, 0.95, 4.7, 6.2, 7.3], "RPBE": [0.15, 1.2, 2.0, 4.0, 5.4], "bonds_at_the_saddle": "C–H 1.47 Å", "log10_prefactor": 14.6}, {"step": "cyclo[C(CHCH)CCHCHCH]* → cyclo[C(CCH)CCHCHCH]* + H*", "rev-vdW-DF2": [-0.34, 0.65, 7.4, 8.4, 9.2], "r²SCAN+rVV10": [-0.49, 0.59, 8.1, 9.0, 9.7], "optB88-vdW": [-0.25, 0.75, 6.4, 7.7, 8.5], "RPBE": [-0.3, 0.71, 6.8, 8.0, 8.8], "bonds_at_the_saddle": "C–H 1.48 Å", "log10_prefactor": 14.2}, {"step": "cyclo[C(CCH)CCHCHCH]* → cyclo[C(CCH)CCCHCH]* + H*", "rev-vdW-DF2": [0.48, 1.27, 1.8, 4.0, 5.5], "r²SCAN+rVV10": [0.63, 1.48, -0.4, 2.2, 4.0], "optB88-vdW": [0.35, 1.17, 2.9, 4.9, 6.3], "RPBE": [-0.04, 0.86, 6.2, 7.6, 8.6], "bonds_at_the_saddle": "C–H 1.50 Å", "log10_prefactor": 15.2}, {"step": "cyclo[C(CCH)CCCHCH]* → CHCC(C)CHCHC*", "rev-vdW-DF2": [-0.39, 0.9, 3.5, 5.2, 6.4], "r²SCAN+rVV10": [-0.42, 0.91, 3.4, 5.1, 6.3], "optB88-vdW": [-0.42, 0.88, 3.8, 5.4, 6.5], "RPBE": [-0.4, 0.91, 3.4, 5.1, 6.3], "bonds_at_the_saddle": "C–C 1.90 Å", "log10_prefactor": 13.1}, {"step": "CHCC(C)CHCHC* → CCHCHC(C)CC* + H*", "rev-vdW-DF2": [0.03, 0.92, 5.0, 6.5, 7.6], "r²SCAN+rVV10": [-0.1, 0.86, 5.6, 7.0, 8.0], "optB88-vdW": [0.07, 0.97, 4.5, 6.1, 7.2], "RPBE": [0.11, 0.99, 4.2, 5.9, 7.1], "bonds_at_the_saddle": "C–H 1.44 Å", "log10_prefactor": 14.6}, {"step": "CCH2CH2C* → CCH2CHC* + H*", "rev-vdW-DF2": [-0.06, 0.94, 4.4, 6.0, 7.0], "r²SCAN+rVV10": [-0.15, 0.89, 4.9, 6.4, 7.4], "optB88-vdW": [0.01, 1.06, 3.1, 4.9, 6.1], "RPBE": [-0.04, 1.08, 2.9, 4.7, 6.0], "bonds_at_the_saddle": "C–H 1.42 Å", "log10_prefactor": 14.2}, {"step": "CCH2CHC* → CCHCHC* + H*", "times": "2", "rev-vdW-DF2": [-0.28, 0.95, 4.3, 5.8, 6.9], "r²SCAN+rVV10": [-0.36, 0.94, 4.4, 5.9, 7.0], "optB88-vdW": [-0.15, 1.11, 2.6, 4.4, 5.7], "RPBE": [-0.19, 1.2, 1.7, 3.6, 5.0], "bonds_at_the_saddle": "C–H 1.52 Å", "log10_prefactor": 14.2}, {"step": "CCHCHC* → CHCHC* + C*", "times": "4/3", "rev-vdW-DF2": [-0.35, 1.17, 1.0, 3.1, 4.6], "r²SCAN+rVV10": [-0.51, 1.11, 1.6, 3.6, 5.0], "optB88-vdW": [-0.35, 1.21, 0.6, 2.8, 4.3], "RPBE": [-0.3, 1.25, 0.2, 2.4, 4.0], "bonds_at_the_saddle": "C–C 1.73 Å", "log10_prefactor": 13.4}, {"step": "CCHCHC* + C* → CCHCHCC*", "times": "2/3", "rev-vdW-DF2": [0.04, 1.32, -0.5, 1.9, 3.7], "r²SCAN+rVV10": [0.12, 1.47, -2.1, 0.6, 2.5], "optB88-vdW": [0.05, 1.19, 0.8, 3.0, 4.6], "RPBE": [0.05, 1.17, 1.1, 3.3, 4.8], "bonds_at_the_saddle": "C–C 2.39 Å", "log10_prefactor": 13.5}, {"step": "CCHCHCC* + C* → CCHCHC(C)C*", "times": "2/3", "rev-vdW-DF2": [0.13, 1.7, -4.2, -1.0, 1.3], "r²SCAN+rVV10": [0.33, 1.86, -5.8, -2.3, 0.1], "optB88-vdW": [-0.01, 1.5, -2.0, 0.8, 2.8], "RPBE": [0.02, 1.52, -2.2, 0.7, 2.7], "bonds_at_the_saddle": "C–C 2.27 Å", "log10_prefactor": 14.0}, {"step": "2 H* → H2*, with no saddle by assumption", "times": "15/2", "note": "Many starts of H2* fell apart as they relaxed on the learned potential PET-MAD, so the simulation lets it split and rejoin with no saddle, beside any path that has one. DFT didn't test that.", "reaction_energy_eV": {"rev-vdW-DF2": 1.48, "r²SCAN+rVV10": 1.76, "optB88-vdW": 1.35, "RPBE": 1.31}}, {"step": "H2* → H2(g)", "times": "15/2", "rev-vdW-DF2": [0.06, 0.06, 11.6, 11.6, 11.5], "r²SCAN+rVV10": [0.07, 0.07, 11.5, 11.5, 11.4], "optB88-vdW": [0.07, 0.07, 11.4, 11.4, 11.4], "RPBE": [-0.02, 0.0, 12.4, 12.2, 12.1], "log10_prefactor": 12.1}, {"step": "Ir* → Ir(s)", "reaction_energy_eV": {"rev-vdW-DF2": -0.52, "r²SCAN+rVV10": -0.51, "optB88-vdW": -0.49, "RPBE": -0.47}}]}, {"dose": "H2", "sum": "CCHCHC(C)CC* + 2/3 CCHCHC(C)C* + 4/3 CHCHC* + 27 H2(g) → 15 CH4(g)", "steps": [{"step": "CCHCHC(C)C* → CCHCHCC* + C*", "times": "2/3", "rev-vdW-DF2": [-0.13, 1.57, -2.7, 0.1, 2.2], "r²SCAN+rVV10": [-0.33, 1.54, -2.4, 0.5, 2.4], "optB88-vdW": [0.01, 1.52, -2.2, 0.6, 2.6], "RPBE": [-0.02, 1.5, -2.0, 0.8, 2.7], "bonds_at_the_saddle": "C–C 2.27 Å", "log10_prefactor": 14.0}, {"step": "CCHCHCC* → CCHCHC* + C*", "times": "2/3", "rev-vdW-DF2": [-0.04, 1.28, 0.4, 2.7, 4.4], "r²SCAN+rVV10": [-0.12, 1.35, -0.3, 2.1, 3.8], "optB88-vdW": [-0.05, 1.14, 1.9, 4.0, 5.4], "RPBE": [-0.05, 1.12, 2.1, 4.1, 5.5], "bonds_at_the_saddle": "C–C 2.39 Å", "log10_prefactor": 14.0}, {"step": "H2(g) → H2*", "times": "27", "rev-vdW-DF2": [-0.06, 0.0, 5.8, 5.7, 5.7], "r²SCAN+rVV10": [-0.07, 0.0, 5.8, 5.7, 5.7], "optB88-vdW": [-0.07, 0.0, 5.8, 5.7, 5.7], "RPBE": [0.02, 0.02, 5.8, 5.7, 5.7]}, {"step": "H2* → 2 H*, with no saddle by assumption", "times": "27", "note": "Many starts of H2* fell apart as they relaxed on the learned potential PET-MAD, so the simulation lets it split and rejoin with no saddle, beside any path that has one. DFT didn't test that.", "reaction_energy_eV": {"rev-vdW-DF2": -1.48, "r²SCAN+rVV10": -1.76, "optB88-vdW": -1.35, "RPBE": -1.31}}, {"step": "CCHCHC(C)CC* + H* → CHCC(C)CHCHC*", "rev-vdW-DF2": [-0.03, 0.89, 4.2, 5.8, 7.0], "r²SCAN+rVV10": [0.1, 0.97, 3.3, 5.1, 6.4], "optB88-vdW": [-0.07, 0.9, 4.0, 5.7, 6.9], "RPBE": [-0.11, 0.89, 4.2, 5.8, 7.0], "bonds_at_the_saddle": "C–H 1.44 Å", "log10_prefactor": 13.6}, {"step": "CHCC(C)CHCHC* → CHCCCHCHC* + C*", "rev-vdW-DF2": [-0.19, 1.6, -3.3, -0.4, 1.6], "r²SCAN+rVV10": [-0.42, 1.65, -3.8, -0.9, 1.2], "optB88-vdW": [-0.1, 1.77, -5.2, -2.0, 0.3], "RPBE": [-0.04, 1.89, -6.5, -3.0, -0.6], "bonds_at_the_saddle": "C–C 2.07 Å", "log10_prefactor": 13.6}, {"step": "CHCCCHCHC* → CCHCHC* + CHC*", "rev-vdW-DF2": [-0.47, 1.07, 2.2, 4.1, 5.5], "r²SCAN+rVV10": [-0.6, 1.09, 1.9, 3.9, 5.3], "optB88-vdW": [-0.3, 1.15, 1.3, 3.3, 4.8], "RPBE": [-0.37, 1.23, 0.4, 2.6, 4.2], "bonds_at_the_saddle": "C–C 1.76 Å", "log10_prefactor": 13.5}, {"step": "CCHCHC* → CHCHC* + C*", "times": "5/3", "values": "as above"}, {"step": "CHCHC* → CHC* + CH*", "times": "3", "rev-vdW-DF2": [-0.16, 1.4, -1.1, 1.4, 3.2], "r²SCAN+rVV10": [-0.22, 1.37, -0.8, 1.6, 3.4], "optB88-vdW": [-0.1, 1.43, -1.5, 1.1, 2.9], "RPBE": [-0.15, 1.45, -1.6, 1.0, 2.8], "bonds_at_the_saddle": "C–C 2.07 Å", "log10_prefactor": 13.7}, {"step": "CHC* → CH* + C*", "times": "4", "rev-vdW-DF2": [0.23, 1.35, -0.8, 1.7, 3.4], "r²SCAN+rVV10": [0.16, 1.33, -0.7, 1.8, 3.5], "optB88-vdW": [0.19, 1.31, -0.4, 1.9, 3.6], "RPBE": [0.15, 1.32, -0.5, 1.9, 3.6], "bonds_at_the_saddle": "C–C 2.28 Å", "log10_prefactor": 13.5}, {"step": "C* + H* → CH*", "times": "8", "rev-vdW-DF2": [-0.05, 0.89, 3.9, 5.6, 6.7], "r²SCAN+rVV10": [0.08, 0.97, 3.1, 4.9, 6.1], "optB88-vdW": [-0.09, 0.9, 3.8, 5.5, 6.7], "RPBE": [-0.12, 0.87, 4.1, 5.7, 6.9], "bonds_at_the_saddle": "C–H 1.51 Å", "log10_prefactor": 13.4}, {"step": "CH* + H* → CH2*", "times": "15", "rev-vdW-DF2": [0.4, 0.89, 3.4, 5.1, 6.3], "r²SCAN+rVV10": [0.51, 0.98, 2.4, 4.3, 5.6], "optB88-vdW": [0.3, 0.86, 3.6, 5.3, 6.5], "RPBE": [0.27, 0.84, 3.9, 5.5, 6.7], "bonds_at_the_saddle": "C–H 1.22 Å", "log10_prefactor": 12.9}, {"step": "CH2* + H* → CH3*", "times": "15", "rev-vdW-DF2": [0.44, 0.6, 6.7, 7.8, 8.7], "r²SCAN+rVV10": [0.48, 0.63, 6.3, 7.6, 8.4], "optB88-vdW": [0.43, 0.6, 6.6, 7.8, 8.6], "RPBE": [0.4, 0.57, 6.9, 8.1, 8.8], "bonds_at_the_saddle": "C–H 1.57 Å", "log10_prefactor": 13.1}, {"step": "CH3* + H* → CH4*", "times": "15", "rev-vdW-DF2": [0.8, 1.03, 2.4, 4.4, 5.9], "r²SCAN+rVV10": [0.94, 1.16, 1.0, 3.3, 4.9], "optB88-vdW": [0.68, 0.98, 2.9, 4.8, 6.2], "RPBE": [0.62, 0.93, 3.4, 5.3, 6.6], "bonds_at_the_saddle": "C–H 1.43 Å", "log10_prefactor": 13.5}, {"step": "CH4* → CH4(g)", "times": "15", "rev-vdW-DF2": [0.22, 0.22, 11.6, 11.9, 12.0], "r²SCAN+rVV10": [0.36, 0.36, 10.1, 10.6, 11.0], "optB88-vdW": [0.22, 0.22, 11.6, 11.9, 12.0], "RPBE": [-0.17, 0.0, 13.0, 13.1, 13.1], "log10_prefactor": 13.8}]}]}, "competing_reactions": {"fastest_steps_of_each_reactant_and_ligand": {"Ir(EtCp)(cod)*": [{"step": "Ir(EtCp)(cod)* → Ir(cyclo[CCH2CH2CHCHCH2CH2CH])(EtCp)* + H*", "values": "as above"}, {"step": "Ir(EtCp)(cod)* → Ir(cod)* + (EtCp)*", "rev-vdW-DF2": [-1.68, 8.0, 9.0, 9.7], "r²SCAN+rVV10": [-1.7, 0.57, 7.7, 8.8, 9.5], "optB88-vdW": [-1.76, 0.53, 8.2, 9.2, 9.9], "RPBE": [-2.57, 0.15, 12.2, 12.5, 12.7], "bonds_at_the_saddle": "Ir–C 2.62 Å", "log10_prefactor": 13.8}, {"step": "Ir(EtCp)(cod)* → Ir(EtCp)* + cod*", "note": "Its top is the highest of several saddles.", "rev-vdW-DF2": [-1.56, 6.6, 8.0, 8.9], "r²SCAN+rVV10": [-1.68, 0.86, 5.5, 7.0, 8.1], "optB88-vdW": [-1.65, 0.6, 8.3, 9.3, 10.1], "RPBE": [-2.35, 0.32, 11.2, 11.8, 12.2], "bonds_at_the_saddle": "Ir–C 3.51 Å", "log10_prefactor": 14.6}, {"step": "Ir(EtCp)(cod)* → Ir(EtCp)(cod)(g)", "rev-vdW-DF2": [4.35, 4.35, -26.5, -18.3, -12.5], "r²SCAN+rVV10": [5.14, 5.14, -34.9, -25.3, -18.5], "optB88-vdW": [4.16, 4.16, -24.4, -16.6, -11.1], "RPBE": [0.61, 0.61, 13.0, 13.1, 13.1], "log10_prefactor": 20.0}], "O2*": [{"step": "O2* → 2 O*", "rev-vdW-DF2": [-2.69, 0.01, 13.0, 13.0, 13.0], "r²SCAN+rVV10": [-2.9, 0.04, 12.7, 12.8, 12.8], "optB88-vdW": [-2.71, 0.0, 13.0, 13.1, 13.1], "RPBE": [-2.59, 0.0, 13.0, 13.1, 13.1], "bonds_at_the_saddle": "O–O 1.54 Å", "log10_prefactor": 13.1}, {"step": "O2* → O2(g)", "rev-vdW-DF2": [2.56, 2.56, -10.3, -5.6, -2.4], "r²SCAN+rVV10": [2.52, 2.52, -9.8, -5.3, -2.1], "optB88-vdW": [2.58, 2.58, -10.4, -5.7, -2.5], "RPBE": [1.97, 1.97, -4.0, -0.4, 2.0], "log10_prefactor": 16.9}], "H2*": [{"step": "H2* → H2(g)", "values": "as above"}, {"step": "H2* → 2 H*", "rev-vdW-DF2": [-1.48, 0.1, 10.3, 10.5, 10.6], "r²SCAN+rVV10": [-1.76, 0.04, 11.0, 11.0, 11.1], "optB88-vdW": [-1.35, 0.12, 10.1, 10.3, 10.5], "RPBE": [-1.31, 0.23, 9.0, 9.4, 9.6], "bonds_at_the_saddle": "H–H 0.77 Å", "log10_prefactor": 11.4}], "(EtCp)*": [{"step": "(EtCp)* → cyclo[C(CHCH3)CHCHCHCH]* + H*", "rev-vdW-DF2": [-0.53, 0.4, 9.7, 10.3, 10.7], "r²SCAN+rVV10": [-0.69, 0.42, 9.6, 10.1, 10.5], "optB88-vdW": [-0.46, 0.37, 10.1, 10.6, 10.9], "RPBE": [-0.24, 0.46, 9.1, 9.8, 10.2], "bonds_at_the_saddle": "C–H 1.72 Å", "log10_prefactor": 13.8}, {"step": "(EtCp)* + O* → cyclo[C(CHCH3)CHCHCHCH]* + OH*", "rev-vdW-DF2": [-0.24, 1.64, -3.1, -0.3, 1.7], "r²SCAN+rVV10": [-0.37, 1.75, -4.3, -1.3, 0.8], "optB88-vdW": [-0.19, 1.64, -3.1, -0.3, 1.6], "RPBE": [0.04, 1.81, -4.9, -1.8, 0.3], "bonds_at_the_saddle": "C–H 1.40 Å, H–O 1.22 Å", "log10_prefactor": 14.1}], "cod*": [{"step": "cod* → cyclo[CCH2CH2CHCHCH2CH2CH]* + H*", "rev-vdW-DF2": [-0.42, 0.41, 9.7, 10.2, 10.5], "r²SCAN+rVV10": [-0.59, 0.38, 10.0, 10.5, 10.8], "optB88-vdW": [-0.26, 0.58, 7.8, 8.7, 9.2], "RPBE": [-0.3, 0.65, 7.2, 8.1, 8.8], "bonds_at_the_saddle": "C–H 1.49 Å", "log10_prefactor": 13.8}, {"step": "cod* + O* → cyclo[CCH2CH2CHCHCH2CH2CH]* + OH*", "rev-vdW-DF2": [-0.13, 1.58, -2.3, 0.4, 2.3], "r²SCAN+rVV10": [-0.27, 1.7, -3.6, -0.7, 1.4], "optB88-vdW": [0.0, 1.62, -2.7, 0.1, 2.1], "RPBE": [-0.03, 1.55, -2.0, 0.7, 2.6], "bonds_at_the_saddle": "C–H 1.41 Å, H–O 1.17 Å", "log10_prefactor": 14.3}, {"step": "cod* → cod(g)", "rev-vdW-DF2": [3.26, 3.26, -15.5, -9.5, -5.4], "r²SCAN+rVV10": [3.78, 3.78, -21.0, -14.1, -9.3], "optB88-vdW": [3.17, 3.17, -14.5, -8.7, -4.7], "RPBE": [1.5, 1.5, 3.3, 5.9, 7.8], "log10_prefactor": 19.1}]}, "the_precursor_alone": {"about": "One dose and purge of the precursor on the clean face at 400 °C, in rev-vdW-DF2's simulation.", "gases_given_off_less_taken_up_per_nm2": {"H2(g)": 11, "Ir(EtCp)(cod)(g)": -1.4, "cyclo[C(CHCH3)CHCHCHCH](g)": 0.064}, "left_on_each_nm2": {"CCHCHC(C)C*": 2.7, "C2*": 0.46, "CCHCHC(C)CC*": 0.39, "CHCHC*": 0.18}, "one_of_its_routes": "Ir(EtCp)(cod)(g) → Ir(s) + 2 CCHCHC(C)C* + CHCHC* + 15/2 H2(g)", "steps": [{"step": "Ir(EtCp)(cod)(g) → Ir(EtCp)(cod)*", "values": "as above"}, {"step": "Ir(EtCp)(cod)* → Ir(cyclo[CCH2CH2CHCHCH2CH2CH])(EtCp)* + H*", "values": "as above"}, {"step": "Ir(cyclo[CCH2CH2CHCHCH2CH2CH])(EtCp)* → Ir(EtCp)* + cyclo[CCH2CH2CHCHCH2CH2CH]*", "values": "as above"}, {"step": "cyclo[CCH2CH2CHCHCH2CH2CH]* → cyclo[CCH2CH2CCHCH2CH2CH]* + H*", "values": "as above"}, {"step": "cyclo[CCH2CH2CCHCH2CH2CH]* → cyclo[CCCH2CH2CCHCH2CH2]* + H*", "values": "as above"}, {"step": "cyclo[CCCH2CH2CCHCH2CH2]* → cyclo[CCCH2CH2CHCCH2CH]* + H*", "values": "as above"}, {"step": "Ir(EtCp)* → Ir(cyclo[C(CHCH3)CHCHCHCH])* + H*", "values": "as above"}, {"step": "cyclo[CCCH2CH2CHCCH2CH]* → CCH2CH2CHCCH2CHC*", "values": "as above"}, {"step": "Ir(cyclo[C(CHCH3)CHCHCHCH])* → Ir* + cyclo[C(CHCH3)CHCHCHCH]*", "values": "as above"}, {"step": "CCH2CH2CHCCH2CHC* → CCH2CH2CCCH2CHC* + H*", "values": "as above"}, {"step": "CCH2CH2CCCH2CHC* → CCH2CH2C* + CCH2CHC*", "values": "as above"}, {"step": "cyclo[C(CHCH3)CHCHCHCH]* → cyclo[C(CHCH2)CHCHCHCH]* + H*", "values": "as above"}, {"step": "cyclo[C(CHCH2)CHCHCHCH]* → cyclo[C(CHCH)CHCHCHCH]* + H*", "values": "as above"}, {"step": "cyclo[C(CHCH)CHCHCHCH]* → cyclo[C(CHCH)CCHCHCH]* + H*", "values": "as above"}, {"step": "cyclo[C(CHCH)CCHCHCH]* → cyclo[C(CCH)CCHCHCH]* + H*", "values": "as above"}, {"step": "cyclo[C(CCH)CCHCHCH]* → cyclo[C(CCH)CCCHCH]* + H*", "values": "as above"}, {"step": "cyclo[C(CCH)CCCHCH]* → CHCC(C)CHCHC*", "values": "as above"}, {"step": "CHCC(C)CHCHC* → CCHCHC(C)CC* + H*", "values": "as above"}, {"step": "CCHCHC(C)CC* → CCHCHC(C)C* + C*", "rev-vdW-DF2": [-0.23, 1.8, -5.8, -2.5, -0.2], "r²SCAN+rVV10": [-0.4, 1.82, -6.0, -2.7, -0.3], "optB88-vdW": [-0.15, 1.9, -6.9, -3.4, -1.0], "RPBE": [-0.19, 1.89, -6.8, -3.3, -0.9], "bonds_at_the_saddle": "C–C 2.02 Å", "log10_prefactor": 13.3}, {"step": "CCH2CH2C* → CCH2CHC* + H*", "values": "as above"}, {"step": "CCH2CHC* → CCHCHC* + H*", "times": "2", "values": "as above"}, {"step": "CCHCHC* → CHCHC* + C*", "values": "as above"}, {"step": "CCHCHC* + C* → CCHCHCC*", "values": "as above"}, {"step": "CCHCHCC* + C* → CCHCHC(C)C*", "values": "as above"}, {"step": "2 H* → H2*, with no saddle by assumption", "times": "15/2", "values": "as above"}, {"step": "H2* → H2(g)", "times": "15/2", "values": "as above"}, {"step": "Ir* → Ir(s)", "values": "as above"}]}, "by_thermodynamics": {"about": "Each reactant's most favourable overall reaction by itself or with the film, whatever its rate, among the calculated solids and this network's gases, by rev-vdW-DF2's free energy at 300 °C.", "Ir(EtCp)(cod)": {"reaction": "Ir(EtCp)(cod)(g) → Ir(s) + 39/4 C(s) + 21/4 CH4(g)", "electronic energy, and free energy at 200, 300 and 400 °C with each gas at 1 bar, in eV": {"rev-vdW-DF2": [-5.79, -8.85, -9.42, -9.96], "r²SCAN+rVV10": [-5.97, -9.03, -9.59, -10.14], "optB88-vdW": [-5.98, -9.04, -9.61, -10.15], "RPBE": [-5.19, -8.25, -8.82, -9.37]}, "agreement": "The functionals agree on the sign at 300 °C, where they differ by up to 0.79 eV, or 8% of its mean size."}, "O2": {"reaction": "Ir(s) + O2(g) → IrO2(s)", "electronic energy, and free energy at 200, 300 and 400 °C with each gas at 1 bar, in eV": {"rev-vdW-DF2": [-2.81, -1.81, -1.61, -1.41], "r²SCAN+rVV10": [-2.98, -1.98, -1.78, -1.58], "optB88-vdW": [-3.06, -2.06, -1.87, -1.67], "RPBE": [-1.8, -0.8, -0.61, -0.41]}, "agreement": "The functionals agree on the sign at 300 °C, where they differ by up to 1.26 eV, or 86% of its mean size."}, "H2": "none"}, "decomposition_in_the_gas": {"method": "Single points in Gaussian bases in our DFT code, on PBE0-D3(BJ) structures, for the single steps that a search with the learned potential OrbMol-v2 found likeliest. Saddles have transition-state theory's rates, and bonds that break without one a ceiling, from rejoining at every collision. The rates are for 10 Pa of the vapour in 100 Pa of N2, and are forward ones alone, so less is lost where the products rejoin. Surfaces, chains and routes of several steps aren't counted, and can be far faster. Against 5 measured rates of silanes' and aluminium alkyls' eliminations at high pressure, the rates were off by a mean factor of 18.1 in ωB97M-V, 19.8 in PBE0-D3(BJ) and 86.0 in r²SCAN-D4. As free-energy barriers, in ωB97M-V, 8 differences between them of over 0.2 eV (0.68 on average) were 29% off, and 100% had the right sign. So ωB97M-V missed our pass mark (tenfold, with differences under 50% off and 85% right in sign). No transition metal's rate was checked, nor the slowing at low pressure. These rates aren't in the simulation.", "Ir(EtCp)(cod)": {"fastest_at_400_°C": "Ir(EtCp)(cod) → Ir(cyclo[C(CH2)CHCHCHCH])(cod) + CH3", "doubts": ["A cyclic diene can pass its hydrogens to the metal and on to another ligand, or lose them as H2, in several steps, which the total lacks."], "log10 of a ceiling on the calculated channels' forward rate per second at 200, 300 and 400 °C": {"ωB97M-V": [-18.6, -12.0, -7.3], "PBE0-D3(BJ)": [-16.9, -10.6, -6.1], "r²SCAN-D4": [-13.4, -7.7, -3.7], "ωB97M(2)": [-18.9, -12.2, -7.5]}}, "O2": {"fastest_at_400_°C": "O2 → 2 O", "log10 of a ceiling on the calculated channels' forward rate per second at 200, 300 and 400 °C": {"ωB97M-V": [-48.3, -38.7, -32.0], "PBE0-D3(BJ)": [-49.1, -39.4, -32.5], "r²SCAN-D4": [-51.4, -41.2, -34.1], "ωB97M(2)": [-47.9, -38.4, -31.7], "CCSD(T)": [-45.8, -36.6, -30.2]}}, "H2": {"fastest_at_400_°C": "H2 → 2 H", "log10 of a ceiling on the calculated channels' forward rate per second at 200, 300 and 400 °C": {"ωB97M-V": [-39.8, -31.6, -25.8], "PBE0-D3(BJ)": [-38.0, -30.1, -24.5], "r²SCAN-D4": [-39.4, -31.3, -25.6], "ωB97M(2)": [-39.8, -31.6, -25.8], "CCSD(T)": [-40.2, -31.9, -26.1]}}}}, "simulated_growth": {"about": "Simulated every 25 °C. Growth is the metal's atoms a nm² in the last cycle, and counts from 0.15. It's unlimited, as in chemical vapour deposition, if it's over 30 or if a dose of the precursor by itself still deposits over a quarter as much after 200 to 1,900 s of it, on the shared steps, which lack any traps or routes that this cycle's add. That deposit may then still be changing, by tenfold or more. What one reactant deposits otherwise is named at about that share, and etching is a net loss of the metal. Such rates assume an endless supply of gas. Self-limited growth needn't be saturated, since the cycle may clear the residues that stop a reactant by itself. A window is where growth is self-limited, the metal's share of the deposit is within 9 at.% of the film's, the precursor doesn't go on depositing with its residues, and no foreign solid is named. One is named only if it's favoured at the end of every dose (in unlimited growth, of the precursor's), among the elements and the incomplete set of compounds, nearly all binary, that were calculated. The face also has to hold over one atom a nm² of each of its foreign elements, even if only in whole ligands, so a solid may be favoured within a window too. Of several, the one that gains most for each of its atoms is named, though another may be more stable. Where the cycles swing, and no solid passes that test in all of them, one that passes it in over half of them is named. All four functionals put every checked deposition from a halide, a carbonyl or RuO4 too far uphill, by about half of its enthalpy's mean size, so a lack of growth, or etching, may be false even where they agree.", "doubt": "In the model all sites are alike, and each fragment and top has the best place that was found, so on this face every site can act as the step's edge, and the terraces have no paths of their own. As the precursor lands, a ligand already lets go of much of its hold on the metal, so its binding includes that, and its first barriers aren't those of the whole molecule. Whether a search finds such a form is partly chance, and can make similar precursors' binding differ by over 2 eV. The precursor's carbon has no sink in the model's main runs, so any that stays shuts the face, and limits the growth by assumption. A lack of deposition by the precursor alone, or a window's upper end, is therefore no sign that it's stable. In the other limit, if its carbon can also become graphite with no barrier, which may be too easy, the precursor alone first goes on depositing at 375 °C in rev-vdW-DF2. Only bare C atoms and chains become graphite, so any other fragments can jam the face, and delay that by over 100 K. IrO2 or IrO3 leaves as fast as its vapour pressure in the model allows at 325 to 650 °C in rev-vdW-DF2; 500 to 650 °C in r²SCAN+rVV10; 325 to 650 °C in optB88-vdW. That rate is an upper bound, and the pressure can be several powers of ten off, so any etching, onset or end of growth there is unsure. At 325 °C in r²SCAN+rVV10; 350 °C in optB88-vdW the cycles don't settle, but swing, and their mean is given. Such swings need the model's uniform layer, and may not be real. Up to 400 °C the film is etched as IrO3 in only some functionals (375 to 400 °C in rev-vdW-DF2; 400 °C in optB88-vdW; 100 to 400 °C in RPBE), so that may be their error. At 100 °C that gas's vapour pressure is about 1e-16 Pa in rev-vdW-DF2, 1e-25 Pa in r²SCAN+rVV10, 1e-17 Pa in optB88-vdW and 1e3 Pa in RPBE. Whether rev-vdW-DF2 has a window rests on which adsorbates are assumed to crowd each other.", "rev-vdW-DF2": {"outcomes": {"50 to 175 °C": "no growth of Ir, with solid C favoured", "200 to 300 °C": "no growth of Ir", "325 to 350 °C": "self-limited growth", "375 to 650 °C": "etching"}, "°C": [100, 150, 200, 250, 300, 350, 400], "Ir in a cycle": [0, 0, 0.0065, 0.0089, 0.026, 0.94, -5.4], "Ir from the precursor alone, with no sink for its carbon": [0, 0, 0, 0, 0, 0, 0], "Ir from the precursor alone, if its residues can form solids, and its carbon graphite, with no barrier": [0, 0, 0, 0, 0, 0, 1.5], "still_changing_in_the_last_cycle": "300 °C", "C left in broken ligands by its first dose": [21, 22, 22, 21, 21, 20, 20], "at_300_°C_where_the_cycles_give_no_growth": {"left_on_each_nm2": {"CHCHC*": 2.1, "CCHCHC(C)C*": 1.6, "CCHCHC(C)CC*": 0.4, "C2*": 0.09}, "most_limiting_step": "CHCC(C)CHCHC* → CHCCCHCHC* + C*, in the dose and purge of H2. Its barrier on the bare face is 1.60 eV. Made ten times faster both ways, it raises the growth a few cycles later from 0.049 to 1.3, the most of 3 tried that pile up no residue. Over the last 20 of 200 more cycles the mean growth is 1.3 with that haste, and 0.027 without."}}, "r²SCAN+rVV10": {"outcomes": {"50 °C": "no growth of Ir", "75 to 125 °C": "no growth of Ir, with solid C favoured", "150 to 325 °C": "no growth of Ir", "350 to 550 °C": "self-limited growth", "575 to 650 °C": "etching"}, "°C": [100, 150, 200, 250, 300, 350, 400], "Ir in a cycle": [0, 0, 0, 0.0061, 0, 0.62, 1.4], "Ir from the precursor alone, with no sink for its carbon": [0, 0, 0, 0, 0, 0, 0], "Ir from the precursor alone, if its residues can form solids, and its carbon graphite, with no barrier": [0, 0, 0, 0, 0, 0, 1.2], "where_the_layer_swings_from_cycle_to_cycle_so_that_the_last_ones'_mean_is_given": "325 °C", "C left in broken ligands by its first dose": [20, 22, 22, 21, 21, 21, 20], "at_325_°C_where_the_cycles_give_no_growth": {"left_on_each_nm2": {"H*": 1.7, "CCHCHC(C)CC*": 1.3, "CCHCHC(C)C*": 1.2, "CHCHC*": 0.77}}}, "optB88-vdW": {"outcomes": {"50 to 175 °C": "no growth of Ir, with solid C favoured", "200 to 325 °C": "no growth of Ir", "350 to 375 °C": "self-limited growth", "400 to 650 °C": "etching"}, "°C": [100, 150, 200, 250, 300, 350, 400], "Ir in a cycle": [0, 0.028, 0.012, 0.013, 0.0069, 0.24, -0.72], "Ir from the precursor alone, with no sink for its carbon": [0, 0, 0, 0, 0, 0, 0], "Ir from the precursor alone, if its residues can form solids, and its carbon graphite, with no barrier": [0, 0, 0, 0, 0, 0, 0.31], "where_the_layer_swings_from_cycle_to_cycle_so_that_the_last_ones'_mean_is_given": "200 and 350 °C", "C left in broken ligands by its first dose": [22, 23, 23, 22, 22, 22, 21], "at_325_°C_where_the_cycles_give_no_growth": {"left_on_each_nm2": {"CHCHC*": 2.6, "CCHCHC(C)C*": 1.2, "CCHCHC(C)CC*": 0.56}, "most_limiting_step": "CHCC(C)CHCHC* → CHCCCHCHC* + C*, in the dose and purge of H2. Its barrier on the bare face is 1.77 eV. Made ten times faster both ways, it raises the growth a few cycles later from 0.01 to 1.4, the most of 53 tried that pile up no residue. Over the last 20 of 200 more cycles the mean growth is 1.4 with that haste, and 0.01 without."}}, "RPBE": {"outcomes": {"50 to 75 °C": "no growth of Ir", "100 to 125 °C": "etching", "150 to 200 °C": "etching, with solid C favoured", "225 to 650 °C": "etching"}, "°C": [100, 150, 200, 250, 300, 350, 400], "Ir in a cycle": [-0.83, -1.9, -7.8, -440, -4600, -12000, -23000], "Ir from the precursor alone, with no sink for its carbon": [0, 0.02, 0, 0.0096, 0.0084, 0.0082, 0.0083], "Ir from the precursor alone, if its residues can form solids, and its carbon graphite, with no barrier": [0, 0.02, 0, 0.007, 0.0082, 0.059, 0.41], "still_changing_in_the_last_cycle": "75 °C", "C left in broken ligands by its first dose": [12, 12, 11, 11, 9.4, 7.7, 6.4], "at_75_°C_where_the_cycles_give_no_growth": {"left_on_each_nm2": {"O2*": 8.8, "H*": 5.5, "CCH2CH2CHCCH2CHC*": 2.3, "cyclo[CCCH2CH2CHCCH2CH]*": 0.29}}}, "rev-vdW-DF2, if every adsorbate crowds every other": {"50 to 75 °C": "no growth of Ir, with solid IrO2 favoured", "100 to 200 °C": "no growth of Ir, with solid C favoured", "225 °C": "no growth of Ir", "250 to 350 °C": "no growth of Ir, with solid C favoured", "375 to 425 °C": "etching, with solid C favoured", "450 to 650 °C": "etching"}}, "one_simulated_cycle": {"about": "Cycle 3 of rev-vdW-DF2's simulation at 350 °C, on each nm². Only the largest amounts are given.", "doses": [{"dose": "Ir(EtCp)(cod)", "gases_given_off_less_taken_up": {"H2(g)": 10, "Ir(EtCp)(cod)(g)": -1.4}, "left_after_its_purge": {"CHCHC*": 1.5, "CCHCHC(C)CC*": 1.1, "CCHCHC(C)C*": 0.83, "CCHCHCC*": 0.64}}, {"dose": "O2", "gases_given_off_less_taken_up": {"O2(g)": -6.3, "CO2(g)": 0.45, "IrO3(g)": 0.42, "CO(g)": 0.092}, "left_after_its_purge": {"IrO2*": 2.7, "CHCHC*": 1.6, "CCHCHC(C)C*": 1.2, "IrO3*": 1.0, "O*": 0.98, "CCHCHC(C)CC*": 0.69}}, {"dose": "H2", "gases_given_off_less_taken_up": {"H2(g)": -46, "CH4(g)": 20, "H2O(g)": 10, "cyclo[C(CHCH3)CHCHCHCH](g)": 0.029, "C2H4(g)": 0.027}, "left_after_its_purge": {}}]}, "simulated_window_up_to_400_°C": {"rev-vdW-DF2": "325 to 350 °C", "r²SCAN+rVV10": "350 to 400 °C", "optB88-vdW": "350 to 375 °C", "RPBE": "none", "agreement": "The functionals disagree on whether there is one.", "rev-vdW-DF2, if every adsorbate crowds every other": "none", "what the precursor's own deposition leaves of each window if its carbon can also become graphite with no barrier": {"rev-vdW-DF2": "325 to 350 °C", "r²SCAN+rVV10": "350 to 375 °C", "optB88-vdW": "350 to 375 °C"}, "caveat": "Within rev-vdW-DF2's window, a long dose of the precursor by itself favours solid C. It might go on decomposing on that solid, which the model can't show, so a real window may end far lower.", "solids_within_a_cycle": "At 350 °C rev-vdW-DF2 favours solid C after Ir(EtCp)(cod), by 0.72 eV an atom; and IrO2 after O2, by 0.38 eV an atom. The model keeps such atoms on top, for another dose to remove, so a real film may be less pure, or that solid."}}